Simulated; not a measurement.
{"formula": "Pd2ZrAl", "space_group": "Fm-3m", "property": "relaxed structure and ground state", "method": {"name": "PBEsol", "program": "VASP 6.6.1", "in_general": "The crystal is relaxed with density functional theory in VASP, a plane-wave PAW code, using PBEsol, a GGA functional, with spin. DFT starts from a learned potential's guess (PET-MAD or PET-OMat) where that lies near the starting structure, and from the starting structure too where the guess goes far. A few collinear magnetic orders are tried wherever a moment survives, and the relaxation keeps the starting symmetry unless such an order lowers it. All this is at 0 K, for perfectly ordered crystals, without zero-point energy, spin–orbit coupling, a Hubbard U or long-range dispersion forces. VASP gives the energies, forces and stresses, and our own optimiser moves the atoms and the cell, with the stress corrected for the finite cutoff."}, "structure": {"cell": {"a": 6.385}, "sites": [["Pd", "8c", 0.25, 0.25, 0.25], ["Zr", "4a", 0, 0, 0], ["Al", "4b", 0.5, 0.5, 0.5]], "relaxed_in": "PBEsol", "starting_structure": "a calculated one from the Materials Project", "before_relaxation": {"space_group": "Fm-3m", "cell": {"a": 6.425}, "sites": [["Pd", "8c", 0.25, 0.25, 0.25], ["Zr", "4a", 0, 0, 0], ["Al", "4b", 0.5, 0.5, 0.5]]}}, "values": {"volume_Å3_per_atom": 16.27, "density_g_per_cm3": 8.45, "formation_energy_eV_per_atom": -0.828, "band_gap_eV": 0.0, "magnetic_order": "none"}, "notes_on_the_results": {"notes": ["Relaxed Pd₂ZrAl: space group Fm-3m, 4 atoms in the primitive cell, 16.27 Å³ per atom, 8.45 g/cm³", "Neighbours: Pd has 4 Zr at 2.76 Å, 4 Al at 2.76 Å and 6 Pd at 3.19 Å. Zr has 8 Pd at 2.76 Å and 6 Al at 3.19 Å. Al has 8 Pd at 2.76 Å and 6 Zr at 3.19 Å.", "Formation energy: −0.828 eV per atom, from fcc Pd (space group Fm-3m, ferromagnetic in PBEsol, unlike the real metal), hcp Zr (space group P6_3/mmc) and fcc Al (space group Fm-3m).", "Magnetism: no moments. No lower state came from starting with parallel spins.", "Band gap (PBEsol): none, so it is a metal. The density of states at the Fermi level, averaged over about 0.1 eV, is 0.69 per eV per atom."]}, "run_times": {"this_calculation": ["VASP, PBEsol single point, 3 runs (4 atoms, light settings): from 9 s (7×7×7 k-mesh) to 17 s (4×4×4 k-mesh, spin-polarised) on 16 vCPUs, summing to 42 s.", "The learned potential PET-OMat, finite-difference Hessian to precondition DFT's relaxation, 2 runs (4 atoms): 8 to 9 s each on 4 vCPUs (Intel Xeon).", "VASP, PBEsol relaxation, 2 runs (4 atoms): 31 s (7×7×7 k-mesh, 2 steps) and 56 s (12×12×12 k-mesh, 3 steps) on 16 vCPUs.", "VASP, PBEsol single point with band energies (4 atoms, 9×9×9 k-mesh, bands at 72 k-points): 27 s on 16 vCPUs (AMD EPYC).", "Together these used 43 vCPU-minutes."]}}